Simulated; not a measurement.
{"formula": "Ir3ZnGa2", "space_group": "P4/mmm", "property": "Mössbauer parameters", "of": {"nucleus": "193Ir"}, "method": {"name": "r²SCAN", "program": "dft", "known_error": "These runs use's own PAW data, which differ from the ground state's."}, "notes": ["Spin–orbit coupling is left out, which can move the gradients at and beside Ir. In our tests it moved some heavy elements' by next to nothing, and Bi's in Bi₂Se₃ by over half."], "caution": "Some of these results are doubtful; see the notes after them.", "values": {"sites": {"Ir1": {"isomer_shift_mm_per_s": -1.24, "quadrupole_splitting_mm_per_s": -0.58, "Vzz_1e21_V_per_m2": -3.74, "asymmetry": 0, "Vzz_axis": "along c"}, "Ir2": {"isomer_shift_mm_per_s": -1.21, "quadrupole_splitting_mm_per_s": 0.19, "Vzz_1e21_V_per_m2": 1.23, "asymmetry": 0, "Vzz_axis": "along c"}}, "mean_isomer_shift_mm_per_s": -1.22}, "structure": {"cell": {"a": 3.014, "c": 9.039}, "sites": [["Ir", "1a", 0, 0, 0], ["Ir", "2g", 0, 0, 0.3298], ["Zn", "1d", 0.5, 0.5, 0.5], ["Ga", "2h", 0.5, 0.5, 0.1711]], "relaxed_in": "r²SCAN", "starting_structure": "a calculated one from the Alexandria database"}, "ground_state": {"method": "r²SCAN", "program": "dft", "energy_above_hull_meV_per_atom": 6, "magnetic_order": "none"}, "notes_on_the_results": {"notes": ["The parameters are for atoms at rest. Velocities are for the γ ray of 73 keV. The splitting has the sign of eQVzz, for the ground level's tabulated quadrupole moment Q of +751 mb (Stone, IAEA, INDC(NDS)-0833, 2021). A site's number counts its element's sites in the structure's order.", "At Ir2, a coarser mesh of k-points changes the quadrupole splitting by 0.02 mm/s.", "By Löwdin's projections in the DFT code, Ir1's d orbitals hold 8.14 electrons, and dxy + dx²−y² − (dxz + dyz)/2 − dz² is 0.00, with z along the axis of Vzz; Ir2's d orbitals hold 8.29 electrons, and dxy + dx²−y² − (dxz + dyz)/2 − dz² is −0.02, with z along the axis of Vzz. These counts move charge from anions to cations, so they compare only between sites with like neighbours, and to about 0.03 electron. A positive imbalance makes Vzz more positive, but uneven p orbitals, which aren't counted, often outweigh it.", "The isomer shift is against Ir metal, from the density at the nucleus by a straight line that is fitted to the measured shifts of 7 sites. So few sites make the known error itself unsure, and five of them are complex ions, which we calculated in salts of our own choice."]}, "run_times": {"this_property": ["r²SCAN single point with electric field gradients (6 atoms, 4,704 k-points): 23 s on 4 vCPUs (Intel Xeon).", "r²SCAN single point with electric field gradients on a coarser k-mesh as a check (6 atoms, 2,250 k-points): 20 s on 4 vCPUs (Intel Xeon).", "r²SCAN single point (6 atoms, 1,024 k-points): 19 s on 4 vCPUs (AMD EPYC).", "Together these used 4.1 vCPU-minutes."]}}